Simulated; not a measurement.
{"formula": "SrMg22Zn6", "space_group": "Fm-3m", "property": "Bader charges", "method": {"name": "r²SCAN, with Bader's analysis of the density", "program": "our DFT code", "known_error": "In our tests on over 100 crystals, our DFT code's and VASP's mean charges of an element differed by 0.01 e in the median, and by about 0.3 e at most, in perchlorates, where our DFT code's match a calculation with all the electrons."}, "notes": ["Sites are numbered by element in the order of the structure's list, and are given only where an element's atoms differ by 0.05 e or more.", "A Bader charge is not an oxidation state: in a salt it's usually smaller, and in an alloy it also counts how the atoms share the space.", "Our own script averages the atoms' charges, and gives any maximum of the density on a bond between two like atoms of a non-metal or metalloid to those atoms.", "Electrons between the atoms, as in an electride, count as an atom's unless the density has a maximum there."], "structure": {"cell": {"a": 13.715}, "sites": [["Sr", "4a", 0, 0, 0], ["Mg", "8c", 0.25, 0.25, 0.25], ["Mg", "32f", 0.3838, 0.3838, 0.3838], ["Mg", "48h", 0, 0.1745, 0.1745], ["Zn", "24e", 0.2618, 0, 0]], "relaxed_in": "r²SCAN", "starting_structure": "a calculated one from the Alexandria database"}, "values": {"mean_charges_e": {"Sr": 1.15, "Mg": 0.94, "Zn": -3.65}, "charges_of_unlike_sites_e": {"Mg1": -0.15, "Mg2": 1.22, "Mg3": 0.94}, "mean_basin_volumes_Å3": {"Sr": 20.2, "Mg": 14.4, "Zn": 51.3}}, "ground_state": {"method": "r²SCAN", "program": "our DFT code", "energy_above_hull_meV_per_atom": 61, "magnetic_order": "none"}, "run_times": {"this_property": ["Our DFT code, r²SCAN single point with Bader charges (29 atoms, 5×5×5 k-mesh): 15 s on 16 vCPUs (Intel Xeon)."]}}